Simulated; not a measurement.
{"formula": "RbGaH2", "space_group": "Pnma", "property": "electric field gradients and quadrupole couplings", "method": {"name": "r²SCAN", "program": "dft", "known_error": "In our tests on 74 crystals, 83 quadrupole couplings of various elements lay typically 10% from the measured ones, and within 25% four times in five, though small ones can be far off."}, "notes": ["The gradients are for atoms at rest. Vzz is the tensor's principal value of largest size. A coupling is the size of eQVzz/h, for the isotope's tabulated quadrupole moment Q (Stone, IAEA, INDC(NDS)-0833, 2021). A site's number counts its element's sites in the structure's order.", "Our tests had no ²H.", "The remaining notes are on the crystal's structure and ground state.", "The gap in r²SCAN is typically 20 to 30% too narrow, by our tests."], "values": {"sites": {"Rb": {"Vzz_1e21_V_per_m2": 2.91, "asymmetry": 0.18, "isotope": "87Rb", "quadrupole_coupling_size_MHz": 9.41, "highest_NQR_line_MHz": 4.73}, "Ga": {"Vzz_1e21_V_per_m2": 5.59, "asymmetry": 0.55, "Vzz_axis": "at 51° to the line to its nearest atom, an H", "isotope": "69Ga", "quadrupole_coupling_size_MHz": 23.1, "highest_NQR_line_MHz": 12.1}, "H1": {"Vzz_1e21_V_per_m2": 0.77, "asymmetry": 0.0, "isotope": "2H", "quadrupole_coupling_size_MHz": 0.053, "highest_NQR_line_MHz": 0.04}, "H2": {"Vzz_1e21_V_per_m2": 0.78, "asymmetry": 0.08, "isotope": "2H", "quadrupole_coupling_size_MHz": 0.054, "highest_NQR_line_MHz": 0.042}}}, "structure": {"cell": {"a": 7.464, "b": 4.488, "c": 9.462}, "sites": [["Rb", "4c", 0.1235, 0.25, 0.1746], ["Ga", "4c", 0.0629, 0.25, 0.5342], ["H", "4c", 0.1003, 0.25, 0.7057], ["H", "4c", 0.2757, 0.25, 0.4821]], "relaxed_in": "r²SCAN", "starting_structure": "a measured one, of the deuterated compound, from the Crystallography Open Database"}, "ground_state": {"method": "r²SCAN", "program": "dft", "energy_above_hull_meV_per_atom": 0, "magnetic_order": "none"}, "notes_on_the_results": {"notes": ["By Löwdin's projections, Ga's p orbital along the axis of Vzz holds 0.68 electrons, and the two across it 0.86 each on average. These counts move charge from anions to cations, so they compare only between sites with like neighbours, and to about 0.03 electron. In our tests an imbalance of under 0.2 electron followed the gradient poorly."]}, "run_times": {"this_property": ["r²SCAN single point with electric field gradients (16 atoms, 120 k-points): 12 s on 4 vCPUs (AMD EPYC).", "r²SCAN single point (16 atoms, 120 k-points): 14 s on 4 vCPUs (AMD EPYC).", "Together these used 1.7 vCPU-minutes."]}}